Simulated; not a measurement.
{"formula": "GaAl3P4", "space_group": "P-43m", "property": "a dopant's or impurity's charge states, levels and formation energy", "of": {"defect": "Ta on Al's site"}, "series": ["Guests on Al's site in GaAl3P4 (P-43m)", "Ta on Al's site in different crystals"], "results": {"r²SCAN": {"method": {"name": "r²SCAN supercell at one k-point, searched from several starting structures in PBEsol, corrected for its size, and set against HSE06's band edges, with the energies of the states that are stable or nearly so from a larger supercell of 96 atoms", "program": "VASP 6.6.1 for the supercells and the alignment of the band edges, and our DFT code for the host's permittivities, gap in HSE06 and competing phases, with our own scripts for the search, the relaxations and the size correction", "known_error": "As it's run here, against 33 measured levels of 4d and 5d metals on a site (21 in Si or Ge), this method was 0.18 eV off on average, or 14% of the gap (35% at worst), and mostly too high, where guessing mid-gap is 26% off. Any that it didn't find in the gap (5) count as at its edge. That passed our mark. The tests of the method as it's run here weren't blind: the calculation, and our rules for which values count, were refined after results on those cases had been seen, though nothing was fitted to them. Formation energies were checked only for 8 interstitial 3d metals in Si, and were 0.43 eV (16%) from measured ones on average, and mostly too low.", "formation_energies": "They are VASP's, all shifted by under 0.01 eV, which is our DFT code's difference from it on single points at a charge of +1, each with its own elements. That is because VASP's PAW files here are lighter."}, "values": {"host_band_gap_in_HSE06_eV": 2.31, "stable_charges": [2, 1, 0], "transition_levels": [{"charges": "+2/+1", "above_valence_band_eV": 0.66, "below_conduction_band_eV": 1.65}, {"charges": "+1/0", "above_valence_band_eV": 1.31, "below_conduction_band_eV": 1.0}], "formation_energy_with_fermi_level_at_valence_band_top_eV": {"+2": 1.17, "+1": 1.83, "0": 3.13, "-1": 5.62, "-2": 8.61}, "formation_energy_with_fermi_level_in_mid_gap_eV": 2.98, "growth_for_these_energies": {"favours_the_defect": "most", "chemical_potentials_from_elements_at_0_K_eV": {"Ta": -1.0, "Al": -0.44}, "in_equilibrium_with": ["solid AlP from the Materials Project", "solid TaP from the Materials Project"]}, "unpaired_electrons": {"+2": 0, "+1": 1, "0": 2}, "capture_of_a_carrier": {"charge_before": 0, "captures": "hole", "zero_phonon_line_eV": 1.31, "relaxation_energy_eV": 0.15, "mean_phonon_energy_meV": 45, "huang_rhys_factor": 3.3, "classical_barrier_to_nonradiative_capture_eV": 2.2, "emission_peak_if_radiative_eV": 1.16, "emission_width_at_300_K_eV": 0.23}}, "bader_charges": {"method": "Bader's partition of r²SCAN's density in our DFT code, on VASP's structures and spins, in units of e. They are usually much smaller than formal charges.", "by_the_cell's_charge": {"+2": {"guest": 1.76, "atom_that_it_replaces": 2.21, "nearest_neighbours": [{"element": "P", "count": 4, "mean_charge": -1.53, "in_the_perfect_crystal": -1.89}]}, "+1": {"guest": 1.62, "atom_that_it_replaces": 2.21, "nearest_neighbours": [{"element": "P", "count": 4, "mean_charge": -1.59, "in_the_perfect_crystal": -1.89}]}, "0": {"guest": 1.42, "atom_that_it_replaces": 2.21, "nearest_neighbours": [{"element": "P", "count": 4, "mean_charge": -1.67, "in_the_perfect_crystal": -1.89}]}}}, "second_code": {"method": "Our DFT code repeated the stable states in r²SCAN as single points on VASP's structures and spins, with its own PAW files and its own energies of the elements. It then searched each for a lower electronic state, with the spin free and the atoms held. The structures, the band edges, any change in a larger supercell and any hydrogen-like estimate are taken from the first calculation, so those aren't checked.", "levels_above_valence_band": {"(+2/+1)": {"VASP_eV": 0.66, "dft_eV": 0.65, "difference_as_percent_of_the_gap": -0.2}, "(+1/0)": {"VASP_eV": 1.31, "dft_eV": 1.3, "difference_as_percent_of_the_gap": -0.2}}, "formation_energy_from_the_elements_in_mid_gap": {"VASP_eV": 2.43, "dft_eV": 2.42, "difference_as_percent": -0.2}, "search_by_charge": {"+2": "It found no state more than 0.05 eV lower.", "+1": "It found no state more than 0.05 eV lower.", "0": "It found no state more than 0.05 eV lower."}}, "g0w0": {"method": "Our DFT code ran G₀W₀ from r²SCAN, without spin–orbit coupling, on the host's own cell, with a k-mesh of 3×3×3, and on the defect's closed shells, with the supercell's 48 sites and one k-point. A closed shell's quasiparticle gives the level with the atoms held, and our own code corrects that for the cell's size, taking its charge as a point. VASP's energy of the relaxation that follows is added where an electron leaves, and subtracted where one arrives. A level that takes several electrons at once is the mean of its steps. These levels weren't converged in the cell's size or checked against measurements, and a d or f level can depend strongly on the functional from which G₀W₀ starts.", "host's_gap_eV": 2.62, "levels": {"(+2/+1)": {"r²SCAN's_level_as_percent_of_HSE06's_gap": 28, "G₀W₀'s_level_above_its_valence_band_eV": 0.83, "as_percent_of_its_gap": 32, "steps": [{"from_charge": 2, "to_charge": 1, "G₀W₀'s_level_with_the_atoms_held_eV": 0.94, "r²SCAN's_relaxation_energy_eV": 0.12, "change_in_a_larger_supercell_eV": 0.01}]}}}}, "HSE06": {"method": {"name": "HSE06 supercell at one k-point, with the atoms relaxed from where r²SCAN left them after a search in PBEsol, and corrected for its size, with r²SCAN's changes of energy in a larger supercell of 96 atoms", "program": "Our DFT code, after the semilocal runs in VASP 6.6.1, with our own scripts for the search, the relaxations and the size correction", "known_error": "As it's run here, against 33 measured levels of 4d and 5d metals on a site (21 in Si or Ge), this method was 0.12 eV off on average, or 10% of the gap (32% at worst), and mostly too high, where guessing mid-gap is 26% off. Any that it didn't find in the gap (6) count as at its edge. That passed our mark. The tests of the method as it's run here weren't blind: the calculation, and our rules for which values count, were refined after results on those cases had been seen, though nothing was fitted to them."}, "values": {"host_band_gap_eV": 2.31, "stable_charges": [2, 1, 0], "transition_levels": [{"charges": "+2/+1", "above_valence_band_eV": 0.56, "below_conduction_band_eV": 1.75}, {"charges": "+1/0", "above_valence_band_eV": 1.26, "below_conduction_band_eV": 1.04}], "capture_of_a_carrier": {"charge_before": 0, "captures": "hole", "zero_phonon_line_eV": 1.26, "relaxation_energy_eV": 0.14, "mean_phonon_energy_meV": 44, "huang_rhys_factor": 3.2, "classical_barrier_to_nonradiative_capture_eV": 2.21, "emission_peak_if_radiative_eV": 1.12, "emission_width_at_300_K_eV": 0.22}}}, "DD-RSH-CAM": {"method": {"name": "DD-RSH-CAM supercell at one k-point, with the atoms relaxed from where r²SCAN left them after a search in PBEsol, and corrected for its size, with r²SCAN's changes of energy in a larger supercell of 96 atoms", "program": "Our DFT code, after the semilocal runs in VASP 6.6.1, with our own scripts for the search, the relaxations and the size correction", "known_error": "As it's run here, against 31 measured levels of 4d and 5d metals on a site (21 in Si or Ge), this method was 0.17 eV off on average, or 13% of the gap (32% at worst), and mostly too high, where guessing mid-gap is 25% off. Any that it didn't find in the gap (6) count as at its edge. That passed our mark. It gave no value for 2 more. The tests of the method as it's run here weren't blind: the calculation, and our rules for which values count, were refined after results on those cases had been seen, though nothing was fitted to them."}, "values": {"host_band_gap_eV": 2.46, "stable_charges": [2, 1, 0], "transition_levels": [{"charges": "+2/+1", "above_valence_band_eV": 0.64, "below_conduction_band_eV": 1.82}, {"charges": "+1/0", "above_valence_band_eV": 1.3, "below_conduction_band_eV": 1.16}], "capture_of_a_carrier": {"charge_before": 0, "captures": "hole", "zero_phonon_line_eV": 1.3, "relaxation_energy_eV": 0.14, "mean_phonon_energy_meV": 44, "huang_rhys_factor": 3.3, "classical_barrier_to_nonradiative_capture_eV": 2.32, "emission_peak_if_radiative_eV": 1.16, "emission_width_at_300_K_eV": 0.23}}}}, "agreement": "The functionals r²SCAN, HSE06 and DD-RSH-CAM agree that this defect can turn positive (a donor level), and that it is stable at a charge of +2, +1 and 0. A level counts here however deep it is, and needn't dope the crystal. Of the levels that can be compared, (+2/+1) differs most: r²SCAN, HSE06 and DD-RSH-CAM put it 29%, 24% and 26% of the way up their gaps, and differ by 5% of the gap. These results aren't independent: the hybrids start from r²SCAN's structures and spins, or from each other's, and try no other charge, and r²SCAN takes HSE06's band edges.", "formation_energy_from_the_elements_in_mid_gap": {"about": "The guest comes from its element at 0 K, and any atom that it replaces returns to its own, so no compound limits their chemical potentials. The Fermi level is in the middle of HSE06's gap, and each method has its own lowest charge there. The elements have r²SCAN's structures and magnetic orders in each method, but for weak moments and moves worth under 0.05 eV, and any change that r²SCAN found in a larger supercell is added in each. Unless it's noted otherwise, the r²SCAN and rev-vdW-DF2 values are VASP's, shifted by our DFT code's difference from it on single points in r²SCAN. The HSE06 value comes from the same code and supercells as its levels, with no dispersion forces. The rev-vdW-DF2 value comes from single points in VASP on r²SCAN's structures and spins, at each charge within 0.5 eV of the lowest in r²SCAN. HSE06's and rev-vdW-DF2's formation energies haven't been checked against measurements. HSE06's value rests on elemental Ta, and a hybrid is poorly suited to a metal with partly filled d bands.", "r²SCAN": {"program": "VASP, shifted towards our DFT code", "charge": 1, "energy_eV": 2.42}, "HSE06": {"program": "our DFT code", "charge": 1, "energy_eV": 2.51, "by_charge_with_fermi_level_at_valence_band_top_eV": {"+2": 0.8, "+1": 1.36, "0": 2.62}}, "rev-vdW-DF2": {"program": "VASP, shifted towards our DFT code", "charge": 1, "energy_eV": 2.69}, "agreement": {"on_the_sign": "they agree", "spread_eV": 0.27, "spread_as_percent_of_the_mean_size": 11}}, "explaining_quantities": {"about": "These are for the first supercell, and the charges that came out stable, except those whose energy is only an estimate. Each functional relaxes from the last one's structure, and stops once it's predicted to gain under 8 meV more (16 in r²SCAN, after its first step), so distances may be a few hundredths of an Å off its own minimum, or still the last one's. One k-point can split bonds that should be equal, by as much as 6% for a soft centre in a narrow gap, and so a splitting of that size doesn't show a real distortion. A guest's move off its site may be false too. Orbitals are Kohn–Sham ones at the supercell's one k-point, which misses the band edges, and count from that functional's own valence-band top with no correction for the cell's charge, so they aren't transition levels. The nearest atoms needn't all be bonded.", "host_band_edges_on_r²SCAN's_structure_with_the_mean_potentials_aligned": {"r²SCAN": {"valence_band_top_eV": 0.0, "conduction_band_bottom_eV": 1.94}, "HSE06": {"valence_band_top_eV": -0.29, "conduction_band_bottom_eV": 2.02}}, "host_static_permittivity_in_r²SCAN_principal_values": [10.0, 10.0, 10.0], "r²SCAN": {"moments_and_shares": "within VASP's atomic spheres", "nearest_atoms_of_the_replaced_atom_Å": {"P": [2.37, 2.37, 2.37, 2.37]}, "by_charge": {"+2": {"no_atom_moved_in_this_functional": true, "nearest_atoms_Å": {"P": [2.39, 2.39, 2.39, 2.39]}, "guest_off_its_site_Å": 0.03, "largest_move_of_a_host_atom_Å": 0.1, "the_cell's_moment_μB": 0, "highest_filled_orbital": {"eV": -0.66, "percent_on_the_guest": 2}, "lowest_empty_orbital": {"eV": 0.9, "percent_on_the_guest": 70}}, "+1": {"nearest_atoms_Å": {"P": [2.43, 2.43, 2.43, 2.43]}, "guest_off_its_site_Å": 0.01, "largest_move_of_a_host_atom_Å": 0.08, "the_cell's_moment_μB": 1, "moment_on_the_guest_μB": 0.59, "highest_filled_orbital": {"eV": 0.69, "percent_on_the_guest": 70}, "lowest_empty_orbital": {"eV": 1.23, "percent_on_the_guest": 79}}, "0": {"nearest_atoms_Å": {"P": [2.45, 2.45, 2.45, 2.45]}, "guest_off_its_site_Å": 0.01, "largest_move_of_a_host_atom_Å": 0.08, "the_cell's_moment_μB": 2, "moment_on_the_guest_μB": 1.14, "highest_filled_orbital": {"eV": 1.13, "percent_on_the_guest": 79}, "lowest_empty_orbital": {"eV": 2.1, "percent_on_the_guest": 48}}}}, "HSE06": {"moments_and_shares": "Hirshfeld's and Voronoi's, in our DFT code", "nearest_atoms_of_the_replaced_atom_Å": {"P": [2.37, 2.37, 2.37, 2.37]}, "by_charge": {"+2": {"nearest_atoms_Å": {"P": [2.4, 2.4, 2.4, 2.4]}, "guest_off_its_site_Å": 0.01, "largest_move_of_a_host_atom_Å": 0.1, "the_cell's_moment_μB": 0, "highest_filled_orbital": {"eV": -0.7, "percent_on_the_guest": 1}, "lowest_empty_orbital": {"eV": 1.39, "percent_on_the_guest": 48}}, "+1": {"nearest_atoms_Å": {"P": [2.41, 2.41, 2.42, 2.42]}, "guest_off_its_site_Å": 0.01, "largest_move_of_a_host_atom_Å": 0.07, "the_cell's_moment_μB": 1, "moment_on_the_guest_μB": 0.69, "highest_filled_orbital": {"eV": 0.61, "percent_on_the_guest": 48}, "lowest_empty_orbital": {"eV": 1.77, "percent_on_the_guest": 52}}, "0": {"nearest_atoms_Å": {"P": [2.43, 2.43, 2.44, 2.44]}, "guest_off_its_site_Å": 0.0, "largest_move_of_a_host_atom_Å": 0.07, "the_cell's_moment_μB": 2, "moment_on_the_guest_μB": 1.34, "highest_filled_orbital": {"eV": 1.08, "percent_on_the_guest": 53}, "lowest_empty_orbital": {"eV": 2.5, "percent_on_the_guest": 22}}}}, "DD-RSH-CAM": {"moments_and_shares": "Hirshfeld's and Voronoi's, in our DFT code", "nearest_atoms_of_the_replaced_atom_Å": {"P": [2.37, 2.37, 2.37, 2.37]}, "by_charge": {"+2": {"nearest_atoms_Å": {"P": [2.4, 2.4, 2.4, 2.4]}, "guest_off_its_site_Å": 0.01, "largest_move_of_a_host_atom_Å": 0.1, "the_cell's_moment_μB": 0, "highest_filled_orbital": {"eV": -0.7, "percent_on_the_guest": 1}, "lowest_empty_orbital": {"eV": 1.61, "percent_on_the_guest": 47}}, "+1": {"no_atom_moved_in_this_functional": true, "nearest_atoms_Å": {"P": [2.42, 2.42, 2.43, 2.43]}, "guest_off_its_site_Å": 0.01, "largest_move_of_a_host_atom_Å": 0.08, "the_cell's_moment_μB": 1, "moment_on_the_guest_μB": 0.71, "highest_filled_orbital": {"eV": 0.54, "percent_on_the_guest": 48}, "lowest_empty_orbital": {"eV": 1.95, "percent_on_the_guest": 52}}, "0": {"nearest_atoms_Å": {"P": [2.44, 2.44, 2.44, 2.44]}, "guest_off_its_site_Å": 0.01, "largest_move_of_a_host_atom_Å": 0.08, "the_cell's_moment_μB": 2, "moment_on_the_guest_μB": 1.36, "highest_filled_orbital": {"eV": 0.97, "percent_on_the_guest": 53}, "lowest_empty_orbital": {"eV": 2.69, "percent_on_the_guest": 21}}}}}, "structure": {"host": {"relaxed_in": "r²SCAN", "relaxed_by": "our DFT code", "cell": {"a": 5.473}, "sites": [["Ga", "1a", 0, 0, 0], ["Al", "3c", 0, 0.5, 0.5], ["P", "4e", 0.2502, 0.2502, 0.2502]], "starting_structure": "an ordered model of a disordered alloy, made by putting other elements into a structure from the Materials Project or the Crystallography Open Database and relaxing it with the learned potential PET-OMat"}, "defect_in_r²SCAN": {"supercell_vectors_Å": [[-5.473, -5.473, 5.473], [-5.473, 5.473, 5.473], [-5.473, 0.0, -10.945]], "the_16_nearest_atoms_from_the_guest_by_charge_Å": {"+2": [["P", 1.38, 1.38, 1.39], ["P", -1.36, -1.41, 1.38], ["P", 1.36, -1.4, -1.39], ["P", -1.37, 1.37, -1.4], ["Al", -2.76, 0.02, 2.75], ["Al", -2.77, 2.75, 0.02], ["Al", 2.78, 2.75, -0.04], ["Al", 2.78, -0.06, 2.75], ["Al", 2.76, 0.02, -2.77], ["Al", -2.76, -2.78, -0.06], ["Al", 2.76, -2.78, 0.04], ["Al", -2.77, -0.06, -2.77], ["Ga", -0.05, 2.77, 2.78], ["Ga", 0.05, 2.77, -2.8], ["Ga", 0.08, -2.8, 2.78], ["Ga", -0.07, -2.8, -2.79]], "+1": [["P", 1.38, 1.42, 1.41], ["P", -1.37, 1.42, -1.41], ["P", 1.37, -1.43, -1.41], ["P", -1.37, -1.43, 1.4], ["Al", -2.75, 0.02, 2.75], ["Al", 2.75, 0.02, -2.75], ["Al", 2.76, -0.03, 2.75], ["Al", -2.75, -0.03, -2.76], ["Al", -2.75, -2.77, -0.04], ["Al", -2.76, 2.76, 0.01], ["Al", 2.76, -2.77, 0.03], ["Al", 2.77, 2.76, -0.02], ["Ga", -0.03, 2.78, 2.78], ["Ga", 0.03, 2.78, -2.79], ["Ga", 0.04, -2.79, 2.78], ["Ga", -0.03, -2.79, -2.79]], "0": [["P", 1.42, 1.41, 1.42], ["P", -1.42, 1.41, -1.42], ["P", 1.41, -1.42, -1.41], ["P", -1.41, -1.42, 1.41], ["Al", -2.75, 0.0, 2.75], ["Al", 2.75, 0.0, -2.75], ["Al", -2.75, -0.01, -2.76], ["Al", -2.76, 2.76, 0.0], ["Ga", 0.0, 2.76, 2.76], ["Al", 2.76, 2.76, 0.0], ["Al", 2.76, -0.01, 2.76], ["Ga", 0.01, 2.76, -2.76], ["Al", 2.76, -2.76, 0.01], ["Al", -2.75, -2.77, -0.01], ["Ga", 0.01, -2.77, 2.76], ["Ga", -0.01, -2.77, -2.76]]}}}, "notes": {"on all the methods": ["Charges from +2 to −4 were calculated, in a supercell of 48 atoms whose images lie 9.5 Å apart. There, at one mean-value k-point, away from Γ, VASP relaxed 52 defect structures with PBEsol, and then, with r²SCAN, the best at each charge that the defect held. A relaxation stops, often at its first step in the second functional, once it is predicted to gain under 4 meV more in the first or 8 meV in the second (16 after its first step), and that gain is counted. One that runs out of steps may have up to 50 meV left. The size correction (after Kumagai and Oba) uses a static permittivity of 10.0. Of the structures in PBEsol, 24 began from random distortions, at charges of +2, +1, 0 and −1. Where PBEsol left other forms near the best there, the lowest few were relaxed in r²SCAN too. That stage found no clearly lower state that is counted.", "Only the nearest neighbours are listed, so longer bonds may be left out.", "Every value leaves out spin–orbit coupling, which in r²SCAN narrows the host's gap by 0.02 eV (1%). It is strong in the 5d shell of Ta, so any level or spin that involves that shell is less sure.", "The host was relaxed with its symmetry kept. On a coarser k-mesh that both codes took, VASP's gap with the supercell's PAW files differs from our DFT code's in HSE06 by +0.003 eV (+0.1%), and in DD-RSH-CAM by +0.009 eV (+0.4%).", "DD-RSH-CAM's share of exact exchange comes from the electronic permittivity in r²SCAN, and wasn't made self-consistent. Fitted to the screening in the random-phase approximation on r²SCAN's bands, its inverse range is 1.24 Å⁻¹.", "The search can still miss a lower structure. In 91 settled defects of a random sample, twelve further random starting structures at each charge that they held lowered the least energy at some Fermi level by over 0.1 eV in 11, in r²SCAN's first supercell. The median of those falls was 0.4 eV (17% of the gap), and the largest 1.9 eV. Counting unstable charges too, 27 of 424 states fell by over 0.1 eV. This record's values include no such further random structures.", "To scale any error here, 0.1 eV is 4.3% of this crystal's gap in HSE06. The tests and other runs of ours that the methods' notes cite mostly used earlier builds of the programs."], "on r²SCAN": ["Aligned by the mean electrostatic potential, HSE06's valence-band top lies 0.29 eV below r²SCAN's, and its conduction-band bottom 0.08 eV above r²SCAN's, whose gap is 1.94 eV with the supercell's settings. Unless it is said below, a deep level stays put while those edges move, so its depth changes by that edge's shift.", "With r²SCAN, VASP also relaxed the states that are stable or nearly so in a larger supercell, of 96 atoms whose images lie 13.4 Å apart, and corrected them likewise. That changed their energies by −0.05 eV at +2, −0.04 eV at +1, −0.04 eV at 0 and −0.04 eV at −1. The results include those changes, while the structures and the relaxation that follows a capture are the first cell's. Any other charge takes the change of the nearest one that was repeated. Counting from the valence-band top, the first cell alone gave (+2/+1) at 0.65 eV; (+1/0) at 1.30 eV.", "No negative state was found to be stable in the gap (though the crossing (0/−1) lies only 0.17 eV inside the conduction band).", "At a charge of +2, it has 4 P at 2.39 Å, where Al had 4 P at 2.37 Å. At a charge of +1, with one unpaired electron and 76% of the atoms' spin on one Ta, it has 4 P at 2.43 Å, where Al had 4 P at 2.37 Å. At a charge of 0, with two unpaired electrons and 78% of the atoms' spin on one Ta, it has 4 P at 2.45 Å, where Al had 4 P at 2.37 Å.", "These energies put the crystal 3 meV per atom above its competing phases of other formulas, which is within the functional's error, so it is taken as level with them, which narrows the chemical potentials' range or fixes them.", "At a charge of 0 the defect can capture a hole from the valence-band top, which frees 1.31 eV. The atoms then move, by 0.9 amu^½ Å in mass-weighted distance, and give 0.15 eV to phonons, so the emission peaks at 1.16 eV. Of that relaxation, 0.06 eV is the correction for the cell's size, mostly for the ions' polarisation beyond it. The motion and its forces are only those within the cell. By the forces that set off that motion, the phonons' mean energy is 45 meV, and so the Huang–Rhys factor is 3.3. That makes the band 0.20 eV wide at half its height in the cold, and 0.23 eV at 300 K. The two states' parabolas cross 2.2 eV up, which is the classical barrier to capture without light. Any error in HSE06's gap passes into these energies. Stiff modes rule the phonons' mean energy, so the Huang–Rhys factor is a lower bound. This isn't the light of a transition within Ta's own d or f shells, which wasn't calculated. In our tests of an earlier version of this method in GaN, emission peaks were 0.15 to 0.9 eV too low, or 4 to 26% of its gap.", "Where Ta has a partly filled d or f shell, its levels are less sure, since r²SCAN misplaces such a shell.", "With the Fermi level at the valence-band top, the formation energy is 11.87 eV at a charge of −3 and 15.68 eV at −4. By these runs those charges are never stable, and in a larger cell the defect may not keep them.", "At a charge of −2, where it isn't stable, the last carriers may be the band's own, which only so small a cell holds near the defect.", "The chemical potentials rest on energies at 0 K in r²SCAN, by our DFT code, of the elements, the host and any competing phases, each relaxed within its symmetry and searched for lower magnetic states in small cells. Those phases were picked from lists of known and predicted crystals by earlier calculations and learned potentials' estimates, so one may have been missed. Unmeasured cells that seem to be only the host with a little of the guest weren't counted.", "The formation energy depends only on the difference between the two chemical potentials, and other pairs may give the same."], "on HSE06": ["Our DFT code then relaxed the perfect cell and eight of the defect's structures in HSE06, on the same lattice. The perfect cell's atoms hardly moved. The valence-band top and the gap of 2.31 eV are HSE06's by our DFT code for the crystal's own cell, whose atoms were relaxed likewise, but on a k-mesh and with its symmetry kept. That hardly changed the gap.", "At each structure's end our DFT code searched for a lower electronic state, with the net spin free. The atoms were held in that search, so it can miss a state that is lower only once they have moved. For the states that count it found none more than 0.03 eV lower.", "With r²SCAN, VASP also relaxed the states that are stable or nearly so in a larger supercell, of 96 atoms whose images lie 13.4 Å apart, and corrected them likewise. That changed their energies by −0.05 eV at +2, −0.04 eV at +1, −0.04 eV at 0 and −0.04 eV at −1. HSE06 wasn't run in that cell, and its energies at those charges are given the same changes. Any other charge takes the change of the nearest one that was repeated.", "As the Fermi level rises through the gap, the defect's charge goes from +2 to +1, then 0. (+2/+1) lies 0.56 eV above the valence-band top and 1.75 eV below the conduction-band bottom. (+1/0) lies 1.26 eV above the valence-band top and 1.04 eV below the conduction-band bottom. No negative state was found to be stable in the gap (though the crossing (0/−1) lies only 0.13 eV inside the conduction band).", "Counting from the valence-band top, the study from r²SCAN's energies, in the same gap, has (+2/+1) at 0.66 eV; (+1/0) at 1.31 eV.", "At a charge of +2, it has 4 P at 2.40 Å, where Al had 4 P at 2.37 Å. At a charge of +1, with one unpaired electron and 69% of the atoms' spin on one Ta, it has 4 P at 2.41 Å, where Al had 4 P at 2.37 Å. At a charge of 0, with two unpaired electrons and 67% of the atoms' spin on one Ta, it has 4 P at 2.44 Å, where Al had 4 P at 2.37 Å.", "In HSE06 some of the charge is in a band at a charge of −3 and −4, so those are left out.", "The defect's own relaxation in HSE06 gained 0.00 eV at +2, 0.00 eV at +1, 0.00 eV at 0, 0.00 eV at −1 and 0.00 eV at −2.", "At a charge of 0 the defect can capture a hole from the valence-band top, which frees 1.26 eV. The atoms then move, by 0.9 amu^½ Å in mass-weighted distance, and give 0.14 eV to phonons, so the emission peaks at 1.12 eV. Of that relaxation, 0.06 eV is the correction for the cell's size, mostly for the ions' polarisation beyond it. The motion and its forces are only those within the cell. By the forces that set off that motion, the phonons' mean energy is 44 meV, and so the Huang–Rhys factor is 3.2. That makes the band 0.19 eV wide at half its height in the cold, and 0.22 eV at 300 K. The two states' parabolas cross 2.2 eV up, which is the classical barrier to capture without light. Any error in HSE06's gap passes into these energies. Stiff modes rule the phonons' mean energy, so the Huang–Rhys factor is a lower bound. This isn't the light of a transition within Ta's own d or f shells, which wasn't calculated. This hybrid's light, as it's calculated here, wasn't checked against measurement.", "Where Ta has a partly filled d or f shell, its levels are less sure, since its starting structures and spins come from semilocal functionals, and a hybrid too can misplace such a shell."], "on DD-RSH-CAM": ["Our DFT code then relaxed the perfect cell and eight of the defect's structures in DD-RSH-CAM, on the same lattice. The perfect cell's atoms moved by up to 0.01 Å, which gained 0.01 eV, and the defect's structures were given the same moves beforehand. The valence-band top and the gap of 2.46 eV are DD-RSH-CAM's by our DFT code for the crystal's own cell, whose atoms were relaxed likewise, but on a k-mesh and with its symmetry kept. That widened the gap by 0.01 eV. DD-RSH-CAM's share of exact exchange falls from 100% at short range to 13% at long range, which is the inverse of the crystal's electronic permittivity, and is half way between at 0.4 Å.", "At each structure's end our DFT code searched for a lower electronic state, with the net spin free. The atoms were held in that search, so it can miss a state that is lower only once they have moved. For the states that count it found none more than 0.03 eV lower.", "With r²SCAN, VASP also relaxed the states that are stable or nearly so in a larger supercell, of 96 atoms whose images lie 13.4 Å apart, and corrected them likewise. That changed their energies by −0.05 eV at +2, −0.04 eV at +1, −0.04 eV at 0 and −0.04 eV at −1. DD-RSH-CAM wasn't run in that cell, and its energies at those charges are given the same changes. Any other charge takes the change of the nearest one that was repeated.", "As the Fermi level rises through the gap, the defect's charge goes from +2 to +1, then 0. (+2/+1) lies 0.64 eV above the valence-band top and 1.82 eV below the conduction-band bottom. (+1/0) lies 1.30 eV above the valence-band top and 1.16 eV below the conduction-band bottom. No negative state was found to be stable in the gap (though the crossing (0/−1) lies only 0.07 eV inside the conduction band).", "Counting from the valence-band top, the study from r²SCAN's energies, in HSE06's gap of 2.3 eV, has (+2/+1) at 0.66 eV; (+1/0) at 1.31 eV. That puts (+2/+1) 1.65 eV and (+1/0) 1.00 eV below HSE06's conduction-band bottom.", "At a charge of +2, it has 4 P at 2.40 Å, where Al had 4 P at 2.37 Å. At a charge of +1, with one unpaired electron and 71% of the atoms' spin on one Ta, it has 4 P at 2.43 Å, where Al had 4 P at 2.37 Å. At a charge of 0, with two unpaired electrons and 68% of the atoms' spin on one Ta, it has 4 P at 2.44 Å, where Al had 4 P at 2.37 Å.", "In DD-RSH-CAM some of the charge is in a band at a charge of −3 and −4, so those are left out.", "The defect's own relaxation in DD-RSH-CAM gained 0.00 eV at +2, 0.00 eV at +1, 0.00 eV at 0, 0.00 eV at −1 and 0.00 eV at −2.", "At a charge of 0 the defect can capture a hole from the valence-band top, which frees 1.30 eV. The atoms then move, by 1.1 amu^½ Å in mass-weighted distance, and give 0.14 eV to phonons, so the emission peaks at 1.16 eV. Of that relaxation, 0.06 eV is the correction for the cell's size, mostly for the ions' polarisation beyond it. The motion and its forces are only those within the cell. By the forces that set off that motion, the phonons' mean energy is 44 meV, and so the Huang–Rhys factor is 3.3. That makes the band 0.19 eV wide at half its height in the cold, and 0.23 eV at 300 K. The two states' parabolas cross 2.3 eV up, which is the classical barrier to capture without light. Any error in DD-RSH-CAM's gap passes into these energies. Stiff modes rule the phonons' mean energy, so the Huang–Rhys factor is a lower bound. This isn't the light of a transition within Ta's own d or f shells, which wasn't calculated. This hybrid's light, as it's calculated here, wasn't checked against measurement.", "Where Ta has a partly filled d or f shell, its levels are less sure, since its starting structures and spins come from semilocal functionals, and a hybrid too can misplace such a shell."]}, "run_times": ["HSE06 single point, with a search for lower states, in our DFT code, 2 runs (48 atoms): 61 to 203 s each on 8 vCPUs (AMD EPYC).", "HSE06 relaxation, with a search for lower states, in our DFT code, 9 runs (48 atoms): 26 to 553 s each on 8 vCPUs (AMD EPYC, Intel Xeon).", "HSE06 band edges of the host in our DFT code (8 atoms): 6 s on 16 vCPUs (AMD EPYC).", "HSE06 relaxation of the host's own cell in our DFT code (8 atoms): 13 s on 8 vCPUs (AMD EPYC).", "HSE06 band edges of the host in our DFT code (8 atoms): 11 s on 8 vCPUs (AMD EPYC).", "DD-RSH-CAM single point, with a search for lower states, in our DFT code, 2 runs (48 atoms): 70 to 352 s each on 8 vCPUs (AMD EPYC).", "DD-RSH-CAM relaxation, with a search for lower states, in our DFT code, 9 runs (48 atoms): 40 to 1,784 s each on 8 vCPUs (AMD EPYC, Intel Xeon).", "DD-RSH-CAM band edges of the host in our DFT code (8 atoms): 5 s on 16 vCPUs (AMD EPYC).", "DD-RSH-CAM relaxation of the host's own cell in our DFT code (8 atoms): 17 s on 8 vCPUs (AMD EPYC).", "DD-RSH-CAM band edges of the host in our DFT code (8 atoms): 25 s on 8 vCPUs (Intel Xeon).", "HSE06 single point of a reference in our DFT code, 2 runs (1 atoms): 11 to 13 s each on 8 vCPUs (AMD EPYC).", "r²SCAN single point, with a search for lower states, in our DFT code, 4 runs (48 atoms): 19 to 43 s each on 8 vCPUs (AMD EPYC, Intel Xeon).", "r²SCAN single point of a reference in our DFT code, 2 runs (1 atoms): 5 to 7 s each on 8 vCPUs (Intel Xeon).", "G₀W₀ of the host in our DFT code (8 atoms): 7 s on 16 vCPUs (AMD EPYC).", "G₀W₀ of a doped supercell in our DFT code (48 atoms): 32 s on 16 vCPUs (AMD EPYC)."]}